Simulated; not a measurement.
{"material": "CuAu(101) on Ta₃N₅(011) (pseudobrookite structure)", "family": "metal films on covalent crystals", "design": {"metal": "CuAu(101)", "substrate": "Ta3N5(011)"}, "interface": "CuAu(101) on Ta₃N₅(011) (pseudobrookite structure)", "metal_structure": "L1₀", "model": "A clean film on a clean face, at 0 K. It is strained to a common cell with at least six of its atoms to a layer, and never to a smaller one or a multiple of that, even where the two lattices match, so it usually meets the face at many different sites. The work of adhesion is the work to part them, or twice the metal's surface energy if that is less. The contact angle follows from it by the Young–Dupré equation.", "method": "r²SCAN+rVV10 with PAW at 450 eV, in the DFT code. The learned potential PET-MAD searched for the face's reconstruction and the film's placing, and DFT relaxed the lowest that it found, with the ceramic's lower half held and the film's outer layers rigid. There is no dipole correction. Each material's crystal and surface energy, and an insulator's band edges, were calculated once beforehand, and aren't among this design's timed runs.", "check_against_measurements": {"summary": "This method failed its check. The work of adhesion was compared with published wetting, mostly read at second hand. Nearly all is of liquid drops, whose works were divided by 0.78, the median ratio of the liquids' measured tensions to the calculated surface energies. On 27 pairs, changes were 0.65 J/m² off, where 0.45 was allowed and predicting none gives 0.61, and the values were 0.7 J/m² too high on average, perhaps because the measured faces were oxidised. Changes of metal on one crystal were 0.44 off, against 0.70, and changes of crystal 0.92, against 0.36. The angle was not scored, and the height and the barrier are unchecked. Only six of the listed crystals were compared, and no film of Sb, Bi or a compound.", "properties": {}}, "known_limit": "The work to part is the strained film's, while the metal's surface energy is the unstrained one. The contact angle, the cap on the work of adhesion and any interface energy therefore mix the two, and may be biased where the strain changes the film's area by over 5%, as it does in this cell. The size of that bias wasn't calculated.", "warnings": ["A barrier below about 1 eV may be no barrier at all, since r²SCAN's Fermi level stops near its own conduction edge, which lies up to 0.8 eV below HSE06's.", "The film is perfectly ordered, and none of its elements is let gather at a face. Its contact angle is only formal."], "caution": "Some of these results are doubtful; see the notes after them.", "work_of_adhesion_J_per_m2": 1.34, "work_to_part_J_per_m2": 1.34, "work_to_part_before_sides_relax_J_per_m2": 2.02, "work_to_part_by_PET_MAD_J_per_m2": 0.88, "given_back_as_sides_relax_J_per_m2": {"film": 0.41, "ceramic": 0.27}, "contact_angle_degrees": 93, "metal_surface_energy_J_per_m2": 1.41, "ceramic_surface_energy_mean_of_both_faces_J_per_m2": 1.81, "first_layer_above_highest_ceramic_atom_angstrom": 1.19, "first_layer_to_nearest_ceramic_atom": {"Au–N": {"least_angstrom": 2.14, "mean_angstrom": 2.8, "film_atoms": 8, "film_atoms_near_the_least": 2, "near_means_within_angstrom": 0.35}, "Au–Ta": {"least_angstrom": 2.92, "mean_angstrom": 3.25, "film_atoms": 8, "film_atoms_near_the_least": 5, "near_means_within_angstrom": 0.35}, "Cu–N": {"least_angstrom": 1.9, "mean_angstrom": 2.14, "film_atoms": 8, "film_atoms_near_the_least": 7, "near_means_within_angstrom": 0.35}, "Cu–Ta": {"least_angstrom": 2.77, "mean_angstrom": 3.08, "film_atoms": 8, "film_atoms_near_the_least": 6, "near_means_within_angstrom": 0.35}}, "in_the_top_angstrom_of_a_cell_of_the_bare_face": "2 N and 1 Ta", "area_angstrom2": 112.2, "film_principal_strains": [0.0681, 0.0175], "angle_as_laid_between_film_shortest_in_plane_bond_and_face_shortest_repeat_degrees": 18.8, "k_mesh": [4, 2, 1], "electron_barrier_with_HSE06_edges_eV": 0.14, "ceramic_HSE06_gap_on_its_mesh_eV": 2.29, "barrier_range_over_the_middle_atoms_eV": 0.84, "barrier_definition": "The bulk's HSE06 conduction edge, lined up on the electrostatic potential at the slab's middle atoms, less the slab's r²SCAN+rVV10 Fermi level. The range is the span of those atoms' line-ups. That span is between single sites of a thin, relaxed slab, and isn't the mean's error. In 173 test designs the innermost atoms alone moved the mean by at most about 0.25 eV.", "bulk_HSE06_and_r2SCAN_edges_seconds_on_16_CPUs": 50, "crystals": ["Ta₃N₅ is indexed in Cmcm, with a = 3.869 Å, b = 10.242 Å, c = 10.269 Å, as DFT relaxed it. It started from the Crystallography Open Database's entry 1005006, which PET-MAD relaxed first.", "CuAu is indexed in P4/mmm, with a = 2.845 Å, c = 3.533 Å, as DFT relaxed it. It started from the Crystallography Open Database's entry 9004223, which PET-MAD relaxed first."], "structure_relaxed_by_PET_MAD": {"cell_angstrom": [[-7.737, 0.0, 0.0], [-3.869, -14.504, 0.0], [0.0, 0.0, 30.204]], "elements": ["N", "N", "Ta", "Ta", "N", "N", "N", "N", "Ta", "Ta", "N", "N", "Ta", "Ta", "N", "N", "N", "N", "Ta", "Ta", "N", "N", "Ta", "Ta", "N", "N", "N", "N", "Ta", "Ta", "N", "N", "N", "N", "Ta", "Ta", "N", "N", "N", "N", "Ta", "Ta", "N", "N", "Ta", "Ta", "N", "N", "N", "N", "Ta", "Ta", "N", "N", "Ta", "Ta", "N", "N", "N", "N", "Ta", "Ta", "N", "N", "N", "N", "Ta", "Ta", "N", "N", "N", "N", "Ta", "Ta", "N", "N", "Ta", "Ta", "N", "N", "N", "N", "Ta", "Ta", "N", "N", "Ta", "Ta", "N", "N", "N", "N", "Ta", "Ta", "N", "N", "Cu", "Cu", "Cu", "Cu", "Cu", "Cu", "Cu", "Cu", "Au", "Au", "Au", "Au", "Au", "Au", "Au", "Au", "Cu", "Cu", "Cu", "Cu", "Cu", "Cu", "Cu", "Cu", "Au", "Au", "Au", "Au", "Au", "Au", "Au", "Au", "Cu", "Cu", "Cu", "Cu", "Cu", "Cu", "Cu", "Cu", "Au", "Au", "Au", "Au", "Au", "Au", "Au", "Au", "Cu", "Cu", "Cu", "Cu", "Cu", "Cu", "Cu", "Cu", "Au", "Au", "Au", "Au", "Au", "Au", "Au", "Au"], "positions_angstrom": [[-3.87, -14.018, 5.5], [-7.739, -14.018, 5.5], [-5.804, -14.199, 6.056], [-9.673, -14.199, 6.056], [-7.738, -7.69, 6.424], [-3.87, -7.69, 6.424], [-5.804, -5.202, 6.699], [-1.935, -5.202, 6.699], [-7.738, -5.912, 7.091], [-3.869, -5.912, 7.091], [-5.804, -1.407, 6.981], [-1.935, -1.407, 6.981], [-5.804, -3.302, 7.47], [-1.935, -3.302, 7.47], [-7.738, -10.848, 7.608], [-3.87, -10.848, 7.608], [-7.738, -3.711, 7.864], [-3.869, -3.711, 7.864], [-5.804, -11.228, 8.118], [-9.673, -11.228, 8.118], [-5.804, -13.342, 7.839], [-9.673, -13.342, 7.839], [-7.738, -8.68, 8.02], [-3.87, -8.68, 8.02], [-5.804, -9.166, 8.497], [-9.672, -9.166, 8.497], [-7.738, -6.722, 8.84], [-3.869, -6.722, 8.84], [-5.804, -0.456, 8.973], [-1.935, -0.456, 8.973], [-5.804, -2.672, 9.39], [-1.935, -2.672, 9.39], [-7.738, -0.794, 9.492], [-3.869, -0.794, 9.492], [-7.738, -3.066, 9.862], [-3.869, -3.066, 9.862], [-5.804, -11.399, 10.029], [-9.673, -11.399, 10.029], [-7.738, -8.938, 10.435], [-3.869, -8.938, 10.435], [-5.803, -9.448, 10.703], [-9.672, -9.448, 10.703], [-7.737, -4.803, 10.712], [-3.869, -4.803, 10.712], [-7.737, -6.84, 10.85], [-3.869, -6.84, 10.85], [-5.803, -14.38, 11.139], [-9.672, -14.38, 11.139], [-5.803, -7.319, 11.331], [-9.672, -7.319, 11.331], [-7.742, -0.342, 11.659], [-3.87, -0.337, 11.63], [-7.71, -2.369, 11.813], [-3.898, -2.371, 11.793], [-5.8, -12.304, 11.802], [-9.679, -12.307, 11.801], [-7.74, -12.759, 12.103], [-3.868, -12.789, 12.131], [-5.789, -10.349, 12.461], [-9.681, -10.346, 12.465], [-7.737, -4.116, 12.634], [-3.896, -4.111, 12.624], [-7.739, -6.371, 12.982], [-3.865, -6.374, 12.968], [-5.818, -4.463, 13.163], [-1.946, -4.421, 13.11], [-5.792, -6.687, 13.472], [-1.93, -6.711, 13.467], [-7.786, -0.465, 13.751], [-3.854, -0.453, 13.646], [-5.792, -12.554, 14.029], [-9.689, -12.561, 14.046], [-7.734, -12.955, 14.449], [-3.877, -12.97, 14.534], [-5.776, -8.401, 14.523], [-9.615, -8.376, 14.564], [-5.796, -10.482, 14.383], [-9.674, -10.482, 14.381], [-7.752, -3.42, 14.708], [-3.902, -3.398, 14.644], [-7.738, -10.859, 14.885], [-3.865, -10.868, 14.908], [-5.801, -3.867, 15.165], [-1.96, -3.879, 15.08], [-5.698, -5.893, 15.413], [-1.976, -5.848, 15.382], [-7.786, -1.324, 15.457], [-3.888, -1.284, 15.363], [-5.822, -1.866, 15.778], [-2.01, -1.971, 15.885], [-7.713, -13.938, 16.074], [-3.941, -13.95, 16.232], [-5.701, -7.585, 16.299], [-9.614, -7.52, 16.336], [-7.634, -7.653, 16.829], [-3.774, -8.027, 16.853], [-15.488, -11.807, 18.188], [-15.649, -21.523, 18.459], [-17.11, -16.607, 17.729], [-12.759, -13.113, 17.847], [-10.818, -9.471, 17.974], [-19.135, -20.807, 18.253], [-14.619, -17.262, 17.631], [-18.325, -14.455, 17.933], [-15.618, -14.396, 18.229], [-13.181, -10.574, 18.081], [-16.579, -19.145, 17.961], [-12.891, -15.663, 18.485], [-10.329, -11.916, 18.256], [-15.762, -9.238, 18.217], [-13.819, -19.654, 18.16], [-19.191, -18.106, 18.081], [-16.786, -13.179, 20.28], [-14.017, -9.538, 20.368], [-17.408, -18.536, 20.331], [-14.479, -14.988, 20.438], [-11.657, -11.222, 20.327], [-20.268, -22.23, 20.333], [-14.947, -20.349, 20.431], [-12.003, -16.875, 20.471], [-14.102, -12.319, 20.284], [-11.261, -8.564, 20.425], [-14.709, -17.627, 20.267], [-11.658, -13.917, 20.35], [-16.652, -10.469, 20.37], [-17.517, -21.283, 20.283], [-12.194, -19.542, 20.419], [-17.144, -15.849, 20.208], [-15.132, -10.963, 22.488], [-16.099, -21.841, 22.488], [-15.615, -16.402, 22.488], [-12.714, -12.776, 22.488], [-9.812, -9.15, 22.488], [-18.517, -20.028, 22.488], [-13.198, -18.215, 22.488], [-18.033, -14.589, 22.488], [-15.374, -13.683, 22.488], [-12.472, -10.057, 22.488], [-15.857, -19.122, 22.488], [-12.956, -15.496, 22.488], [-17.792, -11.87, 22.488], [-18.759, -22.748, 22.488], [-13.439, -20.935, 22.488], [-18.275, -17.309, 22.488], [-16.273, -12.39, 24.704], [-13.372, -8.764, 24.704], [-16.757, -17.829, 24.704], [-13.856, -14.203, 24.704], [-10.954, -10.577, 24.704], [-19.658, -21.455, 24.704], [-14.339, -19.642, 24.704], [-11.438, -16.016, 24.704], [-13.614, -11.483, 24.704], [-14.581, -22.361, 24.704], [-14.097, -16.922, 24.704], [-11.196, -13.296, 24.704], [-16.032, -9.67, 24.704], [-16.999, -20.548, 24.704], [-19.417, -18.735, 24.704], [-16.515, -15.109, 24.704]]}, "structure_relaxed_by_DFT": {"cell_angstrom": [[-7.737, 0.0, 0.0], [-3.869, -14.504, 0.0], [0.0, 0.0, 30.204]], "elements": ["N", "N", "Ta", "Ta", "N", "N", "N", "N", "Ta", "Ta", "N", "N", "Ta", "Ta", "N", "N", "N", "N", "Ta", "Ta", "N", "N", "Ta", "Ta", "N", "N", "N", "N", "Ta", "Ta", "N", "N", "N", "N", "Ta", "Ta", "N", "N", "N", "N", "Ta", "Ta", "N", "N", "Ta", "Ta", "N", "N", "N", "N", "Ta", "Ta", "N", "N", "Ta", "Ta", "N", "N", "N", "N", "Ta", "Ta", "N", "N", "N", "N", "Ta", "Ta", "N", "N", "N", "N", "Ta", "Ta", "N", "N", "Ta", "Ta", "N", "N", "N", "N", "Ta", "Ta", "N", "N", "Ta", "Ta", "N", "N", "N", "N", "Ta", "Ta", "N", "N", "Cu", "Cu", "Cu", "Cu", "Cu", "Cu", "Cu", "Cu", "Au", "Au", "Au", "Au", "Au", "Au", "Au", "Au", "Cu", "Cu", "Cu", "Cu", "Cu", "Cu", "Cu", "Cu", "Au", "Au", "Au", "Au", "Au", "Au", "Au", "Au", "Cu", "Cu", "Cu", "Cu", "Cu", "Cu", "Cu", "Cu", "Au", "Au", "Au", "Au", "Au", "Au", "Au", "Au", "Cu", "Cu", "Cu", "Cu", "Cu", "Cu", "Cu", "Cu", "Au", "Au", "Au", "Au", "Au", "Au", "Au", "Au"], "positions_angstrom": [[-3.87, -14.018, 5.5], [-7.739, -14.018, 5.5], [-5.804, -14.199, 6.056], [-9.673, -14.199, 6.056], [-7.738, -7.69, 6.424], [-3.87, -7.69, 6.424], [-5.804, -5.202, 6.699], [-1.935, -5.202, 6.699], [-7.738, -5.912, 7.091], [-3.869, -5.912, 7.091], [-5.804, -1.407, 6.981], [-1.935, -1.407, 6.981], [-5.804, -3.302, 7.47], [-1.935, -3.302, 7.47], [-7.738, -10.848, 7.608], [-3.87, -10.848, 7.608], [-7.738, -3.711, 7.864], [-3.869, -3.711, 7.864], [-5.804, -11.228, 8.118], [-9.673, -11.228, 8.118], [-5.804, -13.342, 7.839], [-9.673, -13.342, 7.839], [-7.738, -8.68, 8.02], [-3.87, -8.68, 8.02], [-5.804, -9.166, 8.497], [-9.672, -9.166, 8.497], [-7.738, -6.722, 8.84], [-3.869, -6.722, 8.84], [-5.804, -0.456, 8.973], [-1.935, -0.456, 8.973], [-5.804, -2.672, 9.39], [-1.935, -2.672, 9.39], [-7.738, -0.794, 9.492], [-3.869, -0.794, 9.492], [-7.738, -3.066, 9.862], [-3.869, -3.066, 9.862], [-5.804, -11.399, 10.029], [-9.673, -11.399, 10.029], [-7.738, -8.938, 10.435], [-3.869, -8.938, 10.435], [-5.803, -9.448, 10.703], [-9.672, -9.448, 10.703], [-7.737, -4.803, 10.712], [-3.869, -4.803, 10.712], [-7.737, -6.84, 10.85], [-3.869, -6.84, 10.85], [-5.803, -14.38, 11.139], [-9.672, -14.38, 11.139], [-5.803, -7.319, 11.331], [-9.672, -7.319, 11.331], [-7.744, -0.366, 11.671], [-3.868, -0.357, 11.634], [-7.731, -2.382, 11.797], [-3.885, -2.382, 11.781], [-5.799, -12.301, 11.801], [-9.68, -12.314, 11.796], [-7.738, -12.764, 12.08], [-3.871, -12.798, 12.119], [-5.795, -10.333, 12.448], [-9.688, -10.337, 12.442], [-7.748, -4.133, 12.655], [-3.885, -4.128, 12.647], [-7.736, -6.374, 12.967], [-3.871, -6.379, 12.954], [-5.821, -4.5, 13.178], [-1.948, -4.484, 13.153], [-5.795, -6.7, 13.472], [-1.934, -6.708, 13.454], [-7.782, -0.48, 13.719], [-3.854, -0.458, 13.621], [-5.792, -12.562, 13.975], [-9.688, -12.576, 13.973], [-7.741, -12.979, 14.4], [-3.879, -12.989, 14.478], [-5.781, -8.419, 14.512], [-9.599, -8.409, 14.523], [-5.798, -10.468, 14.376], [-9.671, -10.465, 14.354], [-7.769, -3.447, 14.688], [-3.893, -3.44, 14.639], [-7.74, -10.896, 14.839], [-3.859, -10.901, 14.859], [-5.804, -3.877, 15.194], [-1.963, -3.902, 15.175], [-5.693, -5.92, 15.401], [-1.992, -5.904, 15.347], [-7.8, -1.313, 15.442], [-3.896, -1.273, 15.347], [-5.827, -1.865, 15.704], [-2.013, -1.938, 15.825], [-7.736, -13.933, 16.04], [-3.937, -13.949, 16.19], [-5.693, -7.607, 16.304], [-9.6, -7.559, 16.301], [-7.633, -7.623, 16.793], [-3.761, -8.063, 16.812], [-15.512, -11.842, 18.1], [-15.547, -21.459, 18.347], [-17.092, -16.616, 17.669], [-12.743, -13.106, 17.794], [-10.792, -9.518, 17.894], [-19.174, -20.781, 18.181], [-14.64, -17.166, 17.634], [-18.301, -14.479, 17.876], [-15.556, -14.433, 18.144], [-13.192, -10.546, 17.905], [-16.58, -19.152, 17.882], [-12.859, -15.632, 18.454], [-10.337, -11.952, 18.209], [-15.729, -9.308, 18.057], [-13.8, -19.535, 17.99], [-19.178, -18.074, 17.941], [-16.723, -13.19, 20.162], [-14.014, -9.55, 20.227], [-17.422, -18.567, 20.246], [-14.517, -15.026, 20.347], [-11.711, -11.155, 20.189], [-20.238, -22.247, 20.181], [-14.911, -20.33, 20.302], [-12.003, -16.948, 20.358], [-14.069, -12.351, 20.129], [-11.229, -8.539, 20.285], [-14.718, -17.636, 20.191], [-11.597, -13.85, 20.238], [-16.653, -10.462, 20.25], [-17.489, -21.302, 20.114], [-12.202, -19.563, 20.286], [-17.181, -15.844, 20.113], [-15.111, -10.939, 22.339], [-16.078, -21.816, 22.339], [-15.595, -16.378, 22.339], [-12.693, -12.752, 22.339], [-9.792, -9.126, 22.339], [-18.496, -20.004, 22.339], [-13.177, -18.19, 22.339], [-18.013, -14.565, 22.339], [-15.353, -13.658, 22.339], [-12.452, -10.032, 22.339], [-15.837, -19.097, 22.339], [-12.935, -15.471, 22.339], [-17.771, -11.845, 22.339], [-18.738, -22.723, 22.339], [-13.419, -20.91, 22.339], [-18.254, -17.284, 22.339], [-16.253, -12.365, 24.555], [-13.351, -8.739, 24.555], [-16.736, -17.804, 24.555], [-13.835, -14.178, 24.555], [-10.933, -10.552, 24.555], [-19.638, -21.43, 24.555], [-14.318, -19.617, 24.555], [-11.417, -15.991, 24.555], [-13.593, -11.459, 24.555], [-14.56, -22.337, 24.555], [-14.077, -16.898, 24.555], [-11.175, -13.272, 24.555], [-16.011, -9.646, 24.555], [-16.978, -20.524, 24.555], [-19.396, -18.711, 24.555], [-16.495, -15.085, 24.555]]}, "notes_on_the_results": {"warnings": ["The first layer's atoms have moved sideways against one another by 0.8 Å in rms, so that layer has turned or rearranged under the rest of the film, and the results are for that structure. In PET-MAD this placing takes 0.88 J/m² to part, against a median of 0.88 for all 16."]}, "run_times": ["search of a film's placings with PET-MAD (160 atoms): 188 s on 16 vCPUs (Intel Xeon).", "r²SCAN+rVV10 relaxation of a slab, 6 runs (64 to 160 atoms): 103 to 2,715 s each on 16 vCPUs (Intel Xeon).", "r²SCAN+rVV10 levels of a slab (160 atoms): 202 s on 16 vCPUs (Intel Xeon)."]}